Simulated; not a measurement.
{"formula": "Pb(OH)I", "space_group": "Pnma", "property": "point defect", "of": {"defect": "Cl on O's site"}, "method": {"name": "DD-RSH-CAM supercell at one k-point, with the atoms held where r²SCAN left them after a search in PBEsol, and corrected for its size", "program": "VASP 6.6.1, with our DFT code for the band gap and the permittivities, and pydefect 0.10.1 for the correction", "known_error": "Seventeen donors' levels were 0.19 eV from measured ones on average, but the six deeper than 0.1 eV were 0.4 off and the worst 1.7."}, "notes": ["Charges from +3 to −1 were calculated, in a supercell of 64 atoms whose images lie 11.6 Å apart. There, at one mean-value k-point, away from Γ, VASP relaxed 17 defect structures with PBEsol, and then, with r²SCAN, the best at each charge that the defect held. A relaxation stops, often at its first step in the second functional, once it is predicted to gain under 4 meV more in the first or 8 meV in the second, and that gain is counted. One that runs out of steps may have up to 50 meV left. The size correction (after Kumagai and Oba) uses a static permittivity of 16 to 40 by axis.", "Only the nearest neighbours are listed, so longer bonds may be left out.", "In our tests on nine oxides of Zn, Cd or main-group metals, DD-RSH-CAM's gap was always wider than the measured one, by 0.7 eV on average. So this gap may be too wide, and levels may lie nearer one edge or both than is given.", "The remaining notes are on the crystal's structure and ground state.", "The gap in r²SCAN is typically 20 to 30% too narrow, by our tests.", "With spin–orbit coupling a gap in r²SCAN is usually too narrow, so it needn't be nearer the real one than the gap without."], "caution": "Some of these results are doubtful; see the notes after them.", "structure": {"cell": {"a": 7.915, "b": 4.233, "c": 10.557}, "sites": [["Pb", "4c", 0.1803, 0.25, 0.0794], ["O", "4c", 0.3858, 0.25, 0.4656], ["H", "4c", 0.3146, 0.25, 0.3911], ["I", "4c", 0.4483, 0.25, 0.8189]], "relaxed_in": "r²SCAN", "starting_structure": "a measured one from the Crystallography Open Database"}, "values": {"host_band_gap_eV": 4.23, "stable_charges": [1, -1], "transition_levels": [{"charges": "+1/-1", "above_valence_band_eV": 2.45, "below_conduction_band_eV": 1.78}]}, "ground_state": {"method": "r²SCAN", "program": "our DFT code", "energy_above_hull_meV_per_atom": 0, "magnetic_order": "none"}, "notes_on_the_results": {"notes": ["VASP then ran DD-RSH-CAM on three of the defect's structures and on the perfect cell, with the atoms held. Those are the states that were stable in r²SCAN or might become so, and the hybrid hasn't tested any other charge. The valence-band top is the perfect cell's highest level, moved by r²SCAN's step from its k-point to the true top, and the gap of 4.2 eV is DD-RSH-CAM's by our DFT code. These values leave out spin–orbit coupling, which narrows the ground state's gap by 0.61 eV. DD-RSH-CAM's share of exact exchange falls from 100% at short range to 19% at long range, which is the inverse of the crystal's electronic permittivity, and is half way between at 0.4 Å.", "As the Fermi level rises through the gap, the defect's charge goes from +1 to −1. (+1/−1) lies 2.45 eV above the valence-band top and 1.78 eV below the conduction-band bottom. It takes more than one electron at once (negative U), and there the charge 0 lies 0.65 eV higher.", "Counting from the valence-band top, the study from r²SCAN's energies, in HSE06's gap of 3.7 eV, has (+1/−1) at 2.12 eV. That puts (+1/−1) 1.56 eV below HSE06's conduction-band bottom.", "At a charge of +1, it has 1 H at 1.49 Å, where O had 1 H at 0.97 Å, and lies 0.5 Å off the site, and one H atom has moved 1.3 Å away from the defect's site. At a charge of −1, it has 3 Pb at 2.81 to 2.88 Å and 2 O at 3.19 Å, where O had 1 H at 0.97 Å, 3 Pb at 2.38 to 2.49 Å and 2 O at 2.88 Å (of which 1 H is now 4.09 Å away), and lies 0.5 Å off the site, and one H atom has moved 3.7 Å away from the defect's site.", "At a charge of −1, DD-RSH-CAM leaves a force of 0.9 eV/Å, net of any in the perfect cell, on an atom, so that state might gain up to some tenths of an eV by relaxing."]}, "run_times": {"this_property": ["Our DFT code, r²SCAN DFPT permittivity and Born charges with their ground state (16 atoms, 36 k-points, further k-points of its own for the field's response): 22 s on 16 vCPUs (AMD EPYC).", "Our DFT code, RPA@r²SCAN dielectric matrix at one q-point with its ground state (16 atoms, 2 k-points, 1,476 empty bands, 150 eV screening cutoff): 55 s on 16 vCPUs (Intel Xeon).", "Our DFT code, DD-RSH-CAM single point (16 atoms, 20 k-points): 90 s on 16 vCPUs (Intel Xeon).", "Our DFT code, DD-RSH-CAM's screened stand-in single point with band energies (16 atoms, 20 k-points, bands at 7 k-points): 2.7 min on 16 vCPUs (Intel Xeon).", "Our DFT code, r²SCAN single point, 2 runs (16 atoms): 9 s (36 k-points) and 16 s (120 k-points) on 4 vCPUs (AMD EPYC).", "Our DFT code, HSE06 single point with band energies (16 atoms, 20 k-points, bands at 7 k-points): 76 s on 16 vCPUs (Intel Xeon).", "Our DFT code, r²SCAN single point with band energies (16 atoms, 72 k-points, bands at 4 k-points): 9 s on 4 vCPUs (AMD EPYC).", "Our DFT code, r²SCAN DFPT Γ-point phonons, permittivity and Born charges with their ground state (16 atoms, 36 k-points, further k-points of its own for the field's response): 45 s on 16 vCPUs (AMD EPYC).", "Our DFT code, r²SCAN DFPT Γ-point phonons with their ground state (16 atoms, 120 k-points): 45 s on 16 vCPUs (AMD EPYC).", "pydefect, finite-size charge corrections, 20 runs: 1 to 4 s each on 4 vCPUs (AMD EPYC), summing to 48 s.", "Its runs, timed or not, include those on the perfect crystal, and the semilocal search for the defect's structures."]}}